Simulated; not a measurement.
{"material": "MoN on Si(110)", "family": "metallic compounds on silicon and germanium", "design": {"semiconductor": "Si", "face": "(110)", "contact": "MoN"}, "name": "MoN on Si(110)", "semiconductor": "Si", "semiconductor_face": "(110)", "contact": "MoN", "contact_structure": "rock salt", "contact_space_group": "Fm-3m", "spin": "none, so any magnetic order is left out", "terminating_element": null, "segregated_element": null, "method": "Periodic cells of alternating semiconductor and contact, each with two interfaces and its own orientation of the contact, which takes the strain. The learned potential PET-MAD chose each cell's endings and arrangement. Our DFT code then relaxed all but the semiconductor's middle in r²SCAN (PAW, 480 eV). A barrier joins r²SCAN's Fermi level to the bulk's HSE06 band edges through the electrostatic potential in that middle, with spin–orbit coupling in the valence edge. It and the interface energy are means of the cell's two interfaces. The interface energy is against the bulk semiconductor and a bulk supercell of the strained contact that is free to distort, at the chemical potentials given, which are in the middle of any range that is left free, and against the pure element for any added atoms. That supercell has the area in which the cell was searched, and is at least 8 Å thick. The interface energy with no reservoir has each cell at the potentials that favour it least, of those that the two crystals allow. A relaxation has settled once its forces are under 0.12 eV/Å and the next step promises under 0.03 eV, or once they are under 0.35 eV/Å and two steps have gained under 0.03 eV.", "check_against_measurements": {"summary": "This method failed its comparison with measurements on such contacts. Against published barriers of 12 compound contacts on Si and Ge, half of them sputtered nitrides and most with one reading, it was 0.30 eV off (root mean square). The difference between two contacts was 0.36 eV off, which is worse than the 0.26 eV of predicting none, and had the right sign in only 7 of 18 pairs that differ by 0.2 eV or more. Three of the nitrides, including the worst miss, had an amorphous layer at the interface, which the calculation lacks, but it fails without them too. SiGe and interface energies are unchecked. So these values are this method's, and aren't known to be a real contact's.", "properties": {}}, "notes": ["every interface is clean and at 0 K; the search lets the outer 3 to 4 Å of each crystal mix, which for a reactive metal can take up most or all of the contact, as that may be only 11 Å thick", "the search is short and can miss the lowest arrangement, and the barriers have no image lowering or band bending", "the k-mesh is shifted to leave out the zone's centre, so states at a band's very edge aren't sampled; a negative barrier means that the Fermi level lies in the band, and its size is rough", "VASP supplied the band edges' small steps from the k-mesh to the true extrema, and the spin–orbit shift"], "caution": "Some of these results are doubtful; see the notes after them.", "electron_barrier_eV": 0.37, "hole_barrier_eV": 0.75, "hse06_band_gap_eV": 1.12, "interface_energy_J_per_m2": -0.68, "interface_energy_with_no_reservoir_J_per_m2": -0.58, "values_are": "means over the cells", "cells_without_a_result": 0, "barrier_standard_error_eV": 0.1, "barrier_standard_error_is": "from the 0.14 eV by which such a contact's cells usually scatter", "chemical_potentials_against_the_elements_eV": {"Si": 0.0, "Mo": -0.08, "N": -0.08}, "cells": [{"contact_face": "(111)", "contact_strains_percent": [0.1, -6.1], "area_angstrom2": 83.7, "formula": "Mo55N68Si120", "electron_barrier_eV": 0.32, "hole_barrier_eV": 0.8, "interface_energy_J_per_m2": -0.78, "rough_electron_barriers_at_the_semiconductors_upper_and_lower_faces_from_the_field_in_its_middle_eV": [0.21, 0.43], "k_mesh": [4, 4, 1], "largest_force_eV_per_angstrom": 0.192, "relaxation_settled": true, "thickest_mixed_layer_angstrom": 1.1, "contact_atoms": 123, "contact_atoms_over_3.6_angstrom_from_the_semiconductors": 77, "structure_from_the_learned_potential": {"lattice_angstrom": [[7.693, 0.0, 0.0], [0.0, 10.879, 0.0], [0.567, 3.469, 43.169]], "species": ["N", "N", "N", "N", "N", "N", "N", "N", "N", "N", "N", "Mo", "Mo", "Mo", "Mo", "Mo", "Mo", "Mo", "Mo", "Mo", "Mo", "Mo", "N", "N", "N", "N", "N", "N", "N", "N", "N", "N", "N", "Si", "Si", "Si", "Si", "Si", "Si", "Si", "Si", "N", "N", "Si", "Si", "Si", "Si", "Si", "Si", "Si", "Si", "Si", "Si", "Si", "Si", "Si", "Si", "Si", "Si", "Si", "Si", "Si", "Si", "Si", "Si", "Si", "Si", "Si", "Si", "Si", "Si", "Si", "Si", "Si", "Si", "Si", "Si", "Si", "Si", "Si", "Si", "Si", "Si", "Si", "Si", "Si", "Si", "Si", "Si", "Si", "Si", "Si", "Si", "Si", "Si", "Si", "Si", "Si", "Si", "Si", "Si", "Si", "Si", "Si", "Si", "Si", "Si", "Si", "Si", "Si", "Si", "Si", "Si", "Si", "Si", "Si", "Si", "Si", "Si", "Si", "Si", "Si", "Si", "Si", "Si", "Si", "Si", "Si", "Si", "Si", "Si", "Si", "Si", "Si", "Si", "Si", "Si", "Si", "Si", "Si", "Si", "Si", "Si", "Si", "Si", "Si", "Si", "Si", "Si", "Si", "Si", "Si", "Si", "Si", "Si", "N", "N", "N", "N", "N", "N", "N", "N", "N", "N", "N", "Mo", "Mo", "Mo", "Mo", "Mo", "Mo", "Mo", "Mo", "Mo", "Mo", "Mo", "N", "N", "N", "N", "N", "N", "N", "N", "N", "N", "N", "Mo", "Mo", "Mo", "Mo", "Mo", "Mo", "Mo", "Mo", "Mo", "Mo", "Mo", "N", "N", "N", "N", "N", "N", "N", "N", "N", "N", "N", "Mo", "Mo", "Mo", "Mo", "Mo", "Mo", "Mo", "Mo", "Mo", "Mo", "Mo", "N", "N", "N", "N", "N", "N", "N", "N", "N", "N", "N", "Mo", "Mo", "Mo", "Mo", "Mo", "Mo", "Mo", "Mo", "Mo", "Mo", "Mo"], "cartesian_positions_angstrom": [[5.578, 6.34, -17.821], [1.991, 2.43, -17.738], [1.433, 10.388, -17.675], [0.683, 7.364, -17.662], [7.588, 4.37, -17.779], [3.486, 8.268, -17.761], [4.092, 0.354, -17.643], [6.254, 9.253, -17.564], [6.868, 1.43, -17.594], [4.797, 3.408, -17.578], [2.677, 5.291, -17.501], [5.121, 1.694, -16.286], [2.427, 0.873, -16.286], [0.901, 5.616, -16.284], [4.0, 6.671, -16.32], [1.866, 8.739, -16.272], [6.636, 7.514, -16.243], [7.571, 10.561, -16.188], [4.533, 9.363, -16.213], [5.966, 4.8, -16.238], [0.446, 2.783, -16.203], [3.047, 3.538, -16.094], [0.127, 8.879, -15.287], [5.784, 10.77, -15.222], [2.204, 7.011, -15.214], [6.306, 3.053, -15.111], [4.205, 4.927, -15.079], [2.975, 10.068, -15.091], [0.785, 1.134, -14.965], [5.066, 7.856, -14.909], [1.367, 4.098, -14.876], [6.98, 5.939, -14.638], [3.782, 1.87, -14.568], [5.434, 2.357, -13.768], [3.244, 0.267, -13.757], [0.553, 5.09, -13.628], [5.765, 6.908, -13.606], [6.009, 0.18, -13.524], [2.162, 6.75, -13.473], [4.032, 5.387, -13.38], [1.114, 0.921, -13.228], [4.522, 10.58, -12.757], [7.502, 10.723, -12.733], [2.08, 8.279, -11.668], [1.677, 2.621, -11.586], [7.602, 4.141, -11.55], [5.995, 8.046, -11.527], [3.642, 4.031, -11.516], [5.634, 2.894, -11.475], [4.134, 9.478, -11.464], [0.088, 9.548, -11.466], [1.937, 6.921, -9.689], [5.79, 1.364, -9.654], [3.774, 5.463, -9.637], [0.051, 5.486, -9.63], [1.925, 1.332, -9.623], [5.78, 6.737, -9.611], [3.886, 10.867, -9.575], [0.013, 10.861, -9.531], [5.787, 2.749, -7.736], [5.756, 8.139, -7.694], [1.945, 2.711, -7.706], [1.922, 8.188, -7.694], [0.04, 4.09, -7.72], [3.845, 4.095, -7.71], [3.854, 9.526, -7.657], [7.674, 9.506, -7.637], [5.772, 6.788, -5.768], [5.775, 1.387, -5.789], [1.928, 6.801, -5.781], [1.926, 1.362, -5.772], [-0.006, 0.014, -5.749], [0.008, 5.436, -5.779], [3.857, 0.017, -5.753], [3.847, 5.437, -5.772], [0.0, 9.519, -3.846], [0.0, 4.08, -3.846], [3.846, 9.519, -3.846], [3.846, 4.08, -3.846], [1.923, 2.72, -3.846], [1.923, 8.159, -3.846], [5.77, 2.72, -3.846], [5.77, 8.159, -3.846], [1.923, 1.36, -1.923], [1.923, 6.8, -1.923], [5.77, 1.36, -1.923], [5.77, 6.8, -1.923], [3.846, 5.44, -1.923], [3.846, 0.0, -1.923], [0.0, 5.44, -1.923], [0.0, 0.0, -1.923], [3.846, 4.08, 0.0], [3.846, 9.519, 0.0], [0.0, 4.08, 0.0], [0.0, 9.519, 0.0], [5.77, 8.159, 0.0], [5.77, 2.72, 0.0], [1.923, 8.159, 0.0], [1.923, 2.72, 0.0], [5.77, 6.8, 1.923], [5.77, 1.36, 1.923], [1.923, 6.8, 1.923], [1.923, 1.36, 1.923], [0.0, 0.0, 1.923], [0.0, 5.44, 1.923], [3.846, 0.0, 1.923], [3.846, 5.44, 1.923], [0.0, 9.519, 3.846], [0.0, 4.08, 3.846], [3.846, 9.519, 3.846], [3.846, 4.08, 3.846], [1.923, 2.72, 3.846], [1.923, 8.159, 3.846], [5.77, 2.72, 3.846], [5.77, 8.159, 3.846], [1.926, 1.351, 5.773], [1.913, 6.802, 5.769], [5.76, 1.362, 5.777], [5.771, 6.791, 5.755], [3.838, 5.452, 5.757], [3.845, -0.014, 5.778], [-0.0, 5.433, 5.776], [-0.008, 0.002, 5.772], [3.84, 9.479, 7.694], [5.754, 2.754, 7.688], [7.674, 9.513, 7.693], [1.937, 2.724, 7.689], [3.831, 4.112, 7.684], [0.014, 4.065, 7.699], [5.772, 8.121, 7.69], [1.894, 8.145, 7.706], [3.844, 0.012, 9.576], [7.679, 0.072, 9.565], [5.735, 1.373, 9.591], [5.814, 6.707, 9.582], [1.926, 1.372, 9.614], [3.795, 5.458, 9.62], [1.867, 6.817, 9.657], [0.018, 5.331, 9.682], [5.951, 8.209, 11.354], [3.966, 9.457, 11.421], [3.739, 4.015, 11.474], [1.916, 8.317, 11.5], [0.023, 9.728, 11.545], [5.623, 2.662, 11.562], [7.618, 3.924, 11.628], [1.89, 2.522, 11.667], [3.912, 5.599, 13.163], [1.977, 6.87, 13.297], [5.619, 7.133, 13.368], [0.309, 5.289, 13.505], [4.264, 9.876, 13.683], [7.259, 10.635, 13.722], [2.181, 1.161, 13.722], [5.069, 1.976, 13.754], [5.543, 0.253, 14.106], [2.772, 10.408, 14.417], [4.81, 8.376, 14.48], [6.8, 6.304, 14.476], [0.559, 1.087, 14.461], [3.46, 2.078, 14.572], [1.081, 4.297, 14.744], [5.971, 2.998, 14.799], [7.491, 9.36, 14.867], [4.045, 5.243, 14.88], [1.933, 7.234, 15.016], [0.121, 7.611, 15.991], [1.585, 2.683, 15.963], [3.19, 8.564, 16.062], [7.105, 4.298, 15.997], [5.168, 6.663, 16.036], [1.069, 10.518, 16.079], [5.804, 9.333, 16.145], [2.368, 5.345, 16.042], [4.415, 3.604, 16.073], [6.78, 1.578, 16.084], [3.668, 0.49, 16.151], [4.975, 1.835, 17.399], [7.058, 10.728, 17.441], [3.491, 6.842, 17.374], [0.605, 5.801, 17.305], [5.533, 4.95, 17.348], [2.186, 0.895, 17.548], [1.432, 8.828, 17.414], [0.045, 2.846, 17.413], [2.753, 3.755, 17.442], [6.24, 7.879, 17.52], [4.22, 9.799, 17.651], [5.087, 6.538, 18.806], [2.28, 5.449, 18.699], [7.199, 4.556, 18.681], [5.929, 9.525, 18.934], [2.965, 8.369, 18.813], [0.224, 7.465, 18.712], [6.581, 1.503, 18.786], [3.826, 0.624, 18.899], [1.03, 10.438, 18.845], [4.43, 3.504, 18.759], [1.701, 2.528, 18.83], [5.504, 4.815, 20.01], [2.844, 3.843, 20.169], [7.659, 2.883, 19.958], [6.321, 7.783, 20.134], [3.304, 6.711, 20.016], [0.641, 5.786, 19.953], [7.151, 10.833, 20.226], [4.581, 10.187, 20.378], [1.304, 8.664, 20.068], [4.997, 1.953, 20.122], [2.163, 0.943, 20.196], [4.648, 8.258, 21.354], [2.112, 7.445, 21.644], [6.815, 6.081, 21.39], [5.663, 0.524, 21.721], [2.676, 10.09, 21.355], [7.818, 9.264, 21.729], [6.318, 3.443, 21.5], [3.703, 2.339, 21.738], [0.548, 1.587, 21.501], [4.191, 5.556, 21.496], [1.134, 4.252, 21.397], [5.24, 6.733, 22.856], [2.291, 5.52, 22.616], [7.336, 4.696, 22.933], [5.843, 9.439, 22.583], [3.196, 8.699, 22.938], [0.164, 7.368, 22.601], [6.834, 2.001, 23.032], [3.682, 0.487, 22.617], [1.13, 10.755, 22.786], [4.612, 3.858, 22.838], [1.825, 2.747, 22.804], [4.47, 10.083, 24.1], [1.653, 9.242, 24.202], [6.512, 8.101, 24.097], [5.184, 2.291, 24.2], [2.39, 1.218, 24.162], [7.298, 11.224, 24.193], [5.78, 5.197, 24.262], [3.029, 4.228, 24.131], [0.268, 3.216, 24.32], [3.743, 7.209, 24.281], [0.891, 6.127, 24.146]]}, "structure_relaxed_in_r2scan": {"lattice_angstrom": [[7.693, 0.0, 0.0], [0.0, 10.879, 0.0], [0.687, 3.462, 43.34]], "species": ["N", "N", "N", "N", "N", "N", "N", "N", "N", "N", "N", "Mo", "Mo", "Mo", "Mo", "Mo", "Mo", "Mo", "Mo", "Mo", "Mo", "Mo", "N", "N", "N", "N", "N", "N", "N", "N", "N", "N", "N", "Si", "Si", "Si", "Si", "Si", "Si", "Si", "Si", "N", "N", "Si", "Si", "Si", "Si", "Si", "Si", "Si", "Si", "Si", "Si", "Si", "Si", "Si", "Si", "Si", "Si", "Si", "Si", "Si", "Si", "Si", "Si", "Si", "Si", "Si", "Si", "Si", "Si", "Si", "Si", "Si", "Si", "Si", "Si", "Si", "Si", "Si", "Si", "Si", "Si", "Si", "Si", "Si", "Si", "Si", "Si", "Si", "Si", "Si", "Si", "Si", "Si", "Si", "Si", "Si", "Si", "Si", "Si", "Si", "Si", "Si", "Si", "Si", "Si", "Si", "Si", "Si", "Si", "Si", "Si", "Si", "Si", "Si", "Si", "Si", "Si", "Si", "Si", "Si", "Si", "Si", "Si", "Si", "Si", "Si", "Si", "Si", "Si", "Si", "Si", "Si", "Si", "Si", "Si", "Si", "Si", "Si", "Si", "Si", "Si", "Si", "Si", "Si", "Si", "Si", "Si", "Si", "Si", "Si", "Si", "Si", "Si", "N", "N", "N", "N", "N", "N", "N", "N", "N", "N", "N", "Mo", "Mo", "Mo", "Mo", "Mo", "Mo", "Mo", "Mo", "Mo", "Mo", "Mo", "N", "N", "N", "N", "N", "N", "N", "N", "N", "N", "N", "Mo", "Mo", "Mo", "Mo", "Mo", "Mo", "Mo", "Mo", "Mo", "Mo", "Mo", "N", "N", "N", "N", "N", "N", "N", "N", "N", "N", "N", "Mo", "Mo", "Mo", "Mo", "Mo", "Mo", "Mo", "Mo", "Mo", "Mo", "Mo", "N", "N", "N", "N", "N", "N", "N", "N", "N", "N", "N", "Mo", "Mo", "Mo", "Mo", "Mo", "Mo", "Mo", "Mo", "Mo", "Mo", "Mo"], "cartesian_positions_angstrom": [[5.536, 6.321, -17.866], [1.921, 2.349, -17.79], [1.331, 10.258, -17.774], [0.626, 7.345, -17.716], [7.512, 4.308, -17.809], [3.419, 8.251, -17.783], [3.981, 0.338, -17.674], [6.191, 9.235, -17.578], [6.816, 1.402, -17.63], [4.728, 3.41, -17.597], [2.601, 5.24, -17.543], [5.096, 1.774, -16.265], [2.193, 0.713, -16.413], [0.817, 5.571, -16.311], [3.992, 6.616, -16.302], [1.864, 8.813, -16.28], [6.642, 7.52, -16.216], [7.522, 10.539, -16.226], [4.504, 9.297, -16.217], [5.914, 4.725, -16.198], [0.413, 2.749, -16.19], [3.087, 3.506, -16.087], [0.104, 8.854, -15.263], [5.741, 10.773, -15.248], [2.192, 7.011, -15.254], [6.302, 3.049, -15.044], [4.175, 4.9, -15.034], [2.983, 10.111, -15.113], [0.74, 1.124, -14.956], [5.045, 7.829, -14.904], [1.306, 4.086, -14.898], [6.924, 5.908, -14.618], [3.877, 1.935, -14.455], [5.488, 2.36, -13.666], [3.274, 0.34, -13.811], [0.518, 5.076, -13.64], [5.722, 6.872, -13.61], [6.022, 0.182, -13.551], [2.112, 6.745, -13.511], [3.986, 5.385, -13.339], [1.109, 0.903, -13.251], [4.52, 10.586, -12.789], [7.52, 10.692, -12.747], [2.071, 8.276, -11.699], [1.63, 2.609, -11.6], [7.58, 4.164, -11.531], [5.984, 8.034, -11.551], [3.601, 4.007, -11.496], [5.627, 2.912, -11.404], [4.121, 9.476, -11.509], [0.081, 9.526, -11.474], [1.938, 6.94, -9.691], [5.779, 1.339, -9.648], [3.746, 5.458, -9.641], [0.058, 5.508, -9.623], [1.904, 1.314, -9.634], [5.762, 6.728, -9.624], [3.87, 10.849, -9.602], [0.002, 10.834, -9.538], [5.783, 2.739, -7.744], [5.738, 8.131, -7.706], [1.942, 2.699, -7.717], [1.916, 8.189, -7.693], [0.038, 4.085, -7.731], [3.839, 4.089, -7.717], [3.843, 9.532, -7.666], [7.661, 9.495, -7.638], [5.765, 6.785, -5.773], [5.77, 1.391, -5.79], [1.925, 6.796, -5.783], [1.922, 1.358, -5.776], [-0.014, 0.009, -5.753], [0.005, 5.429, -5.785], [3.855, 0.014, -5.757], [3.844, 5.429, -5.776], [0.0, 9.519, -3.846], [0.0, 4.08, -3.846], [3.846, 9.519, -3.846], [3.846, 4.08, -3.846], [1.923, 2.72, -3.846], [1.923, 8.159, -3.846], [5.77, 2.72, -3.846], [5.77, 8.159, -3.846], [1.923, 1.36, -1.923], [1.923, 6.8, -1.923], [5.77, 1.36, -1.923], [5.77, 6.8, -1.923], [3.846, 5.44, -1.923], [3.846, 0.0, -1.923], [0.0, 5.44, -1.923], [0.0, 0.0, -1.923], [3.846, 4.08, 0.0], [3.846, 9.519, 0.0], [0.0, 4.08, 0.0], [0.0, 9.519, 0.0], [5.77, 8.159, 0.0], [5.77, 2.72, 0.0], [1.923, 8.159, 0.0], [1.923, 2.72, 0.0], [5.77, 6.8, 1.923], [5.77, 1.36, 1.923], [1.923, 6.8, 1.923], [1.923, 1.36, 1.923], [0.0, 0.0, 1.923], [0.0, 5.44, 1.923], [3.846, 0.0, 1.923], [3.846, 5.44, 1.923], [0.0, 9.519, 3.846], [0.0, 4.08, 3.846], [3.846, 9.519, 3.846], [3.846, 4.08, 3.846], [1.923, 2.72, 3.846], [1.923, 8.159, 3.846], [5.77, 2.72, 3.846], [5.77, 8.159, 3.846], [1.928, 1.351, 5.781], [1.915, 6.804, 5.768], [5.762, 1.366, 5.786], [5.775, 6.798, 5.767], [3.844, 5.455, 5.756], [3.849, -0.016, 5.78], [0.003, 5.432, 5.784], [-0.008, 0.002, 5.779], [3.843, 9.493, 7.707], [5.76, 2.742, 7.71], [7.676, 9.528, 7.709], [1.95, 2.721, 7.705], [3.844, 4.116, 7.68], [0.018, 4.055, 7.709], [5.778, 8.127, 7.71], [1.894, 8.155, 7.699], [3.859, 0.024, 9.594], [7.694, 0.082, 9.587], [5.749, 1.392, 9.64], [5.829, 6.708, 9.606], [1.937, 1.386, 9.648], [3.794, 5.48, 9.599], [1.857, 6.809, 9.633], [0.026, 5.317, 9.694], [5.986, 8.19, 11.4], [3.968, 9.42, 11.39], [3.724, 4.056, 11.455], [1.928, 8.282, 11.474], [0.072, 9.716, 11.547], [5.613, 2.732, 11.576], [7.62, 3.969, 11.69], [1.887, 2.549, 11.708], [3.916, 5.62, 13.145], [1.971, 6.866, 13.296], [5.614, 7.172, 13.464], [0.316, 5.306, 13.61], [4.291, 9.907, 13.617], [7.271, 10.626, 13.711], [2.196, 1.15, 13.79], [5.117, 1.983, 13.765], [5.581, 0.262, 13.81], [2.836, 10.446, 14.381], [4.791, 8.438, 14.467], [6.791, 6.324, 14.526], [0.566, 1.027, 14.489], [3.511, 2.056, 14.62], [1.079, 4.326, 14.853], [5.995, 2.98, 14.858], [7.423, 9.358, 14.876], [3.981, 5.151, 14.827], [1.97, 7.285, 15.003], [0.2, 7.703, 16.062], [1.661, 2.698, 16.027], [3.187, 8.528, 16.126], [7.078, 4.288, 16.082], [5.084, 6.378, 16.141], [0.958, 10.443, 16.166], [5.782, 9.295, 16.21], [2.411, 5.42, 16.137], [4.457, 3.663, 16.104], [6.776, 1.557, 16.197], [3.576, 0.508, 16.221], [4.948, 1.845, 17.506], [7.056, 10.721, 17.57], [3.494, 6.841, 17.495], [0.62, 5.811, 17.455], [5.523, 4.853, 17.546], [2.163, 0.868, 17.663], [1.437, 8.839, 17.543], [0.074, 2.838, 17.465], [2.782, 3.751, 17.531], [6.227, 7.846, 17.595], [4.204, 9.779, 17.732], [5.134, 6.532, 18.908], [2.294, 5.431, 18.814], [7.212, 4.521, 18.785], [5.926, 9.502, 18.968], [2.948, 8.365, 18.911], [0.222, 7.458, 18.814], [6.571, 1.54, 18.859], [3.808, 0.577, 18.966], [1.062, 10.448, 19.0], [4.444, 3.486, 18.859], [1.678, 2.524, 18.88], [5.508, 4.756, 20.198], [2.797, 3.776, 20.179], [7.641, 2.885, 20.077], [6.33, 7.762, 20.205], [3.375, 6.696, 20.144], [0.658, 5.761, 20.081], [7.145, 10.785, 20.293], [4.614, 10.14, 20.471], [1.338, 8.564, 20.258], [4.963, 1.871, 20.165], [2.169, 0.934, 20.301], [4.664, 8.274, 21.528], [2.184, 7.371, 21.79], [6.883, 6.061, 21.53], [5.746, 0.491, 21.767], [2.724, 10.05, 21.447], [7.809, 9.309, 21.897], [6.335, 3.452, 21.68], [3.774, 2.263, 21.829], [0.532, 1.585, 21.596], [4.212, 5.594, 21.696], [1.15, 4.23, 21.537], [5.298, 6.688, 23.057], [2.282, 5.463, 22.75], [7.335, 4.631, 23.066], [5.821, 9.426, 22.755], [3.218, 8.661, 23.052], [0.212, 7.375, 22.755], [6.874, 1.912, 23.166], [3.768, 0.439, 22.765], [1.2, 10.719, 22.931], [4.611, 3.789, 22.924], [1.824, 2.622, 22.91], [4.512, 10.029, 24.303], [1.697, 9.219, 24.346], [6.556, 8.06, 24.258], [5.218, 2.272, 24.345], [2.449, 1.091, 24.277], [7.369, 11.166, 24.333], [5.827, 5.14, 24.452], [3.065, 4.174, 24.228], [0.301, 3.153, 24.443], [3.775, 7.153, 24.435], [0.944, 6.094, 24.292]]}}, {"contact_face": "(111)", "contact_strains_percent": [2.7, -5.6], "area_angstrom2": 62.8, "formula": "Mo40N49Si85", "electron_barrier_eV": 0.42, "hole_barrier_eV": 0.7, "interface_energy_J_per_m2": -0.59, "rough_electron_barriers_at_the_semiconductors_upper_and_lower_faces_from_the_field_in_its_middle_eV": [0.32, 0.51], "k_mesh": [6, 2, 1], "largest_force_eV_per_angstrom": 0.08, "relaxation_settled": true, "thickest_mixed_layer_angstrom": 1.2, "contact_atoms": 89, "contact_atoms_over_3.6_angstrom_from_the_semiconductors": 56, "structure_from_the_learned_potential": {"lattice_angstrom": [[0.0, 5.44, 0.0], [-11.539, 0.0, 0.0], [-2.007, -0.57, 41.287]], "species": ["N", "N", "N", "N", "N", "N", "N", "N", "Mo", "Mo", "Mo", "Mo", "Mo", "Mo", "Mo", "Mo", "N", "N", "N", "N", "N", "N", "N", "N", "Si", "Si", "Si", "Si", "Si", "Si", "Si", "Si", "Si", "Si", "Si", "Si", "Si", "Si", "Si", "Si", "Si", "Si", "Si", "Si", "Si", "Si", "Si", "Si", "Si", "Si", "Si", "Si", "Si", "Si", "Si", "Si", "Si", "Si", "Si", "Si", "Si", "Si", "Si", "Si", "Si", "Si", "Si", "Si", "Si", "Si", "Si", "Si", "Si", "Si", "Si", "Si", "Si", "Si", "Si", "Si", "Si", "Si", "Si", "Si", "Si", "Si", "Si", "Si", "Si", "Si", "Si", "Si", "Si", "Si", "Si", "Si", "Si", "Si", "Si", "Si", "Si", "Si", "N", "Si", "Si", "Si", "Si", "Si", "N", "Si", "Si", "N", "N", "N", "N", "N", "N", "N", "Mo", "Mo", "Mo", "Mo", "Mo", "Mo", "Mo", "Mo", "N", "N", "N", "N", "N", "N", "N", "N", "Mo", "Mo", "Mo", "Mo", "Mo", "Mo", "Mo", "Mo", "N", "N", "N", "N", "N", "N", "N", "N", "Mo", "Mo", "Mo", "Mo", "Mo", "Mo", "Mo", "Mo", "N", "N", "N", "N", "N", "N", "N", "N", "Mo", "Mo", "Mo", "Mo", "Mo", "Mo", "Mo", "Mo"], "cartesian_positions_angstrom": [[-0.178, 0.204, -17.708], [-5.916, 0.165, -17.591], [-1.607, 2.921, -17.642], [-8.799, 0.234, -17.532], [-3.026, 0.222, -17.728], [-10.282, 2.993, -17.565], [-7.356, 2.9, -17.482], [-4.473, 2.982, -17.45], [-10.347, 1.043, -16.237], [-1.495, 1.094, -16.263], [-0.258, 4.036, -16.226], [-4.51, 1.01, -16.212], [-7.292, 1.003, -16.134], [-2.969, 4.043, -16.196], [-8.749, 4.02, -16.107], [-5.982, 4.03, -16.068], [-0.162, 2.235, -15.356], [-2.967, 2.118, -15.166], [-8.873, 2.067, -15.094], [-5.9, 2.114, -15.005], [-10.324, 4.707, -14.972], [-4.416, 4.76, -14.891], [-7.415, 4.823, -14.772], [-1.329, 5.405, -14.425], [-2.394, 1.279, -13.728], [-11.242, 5.366, -13.635], [-9.448, 1.542, -13.487], [-5.914, 1.564, -13.321], [-4.236, 5.416, -13.27], [-7.674, 0.065, -13.183], [-1.881, 2.651, -11.758], [-11.519, 4.077, -11.647], [-9.574, 2.797, -11.521], [-3.808, 4.018, -11.478], [-5.771, 2.794, -11.385], [-7.672, 4.119, -11.345], [-1.898, 1.389, -9.721], [-0.01, 5.428, -9.692], [-9.638, 1.373, -9.636], [-3.798, 5.443, -9.608], [-5.745, 1.339, -9.556], [-7.703, 0.058, -9.495], [-1.905, 2.717, -7.747], [-0.003, 4.1, -7.729], [-9.636, 2.727, -7.7], [-5.747, 2.736, -7.667], [-3.816, 4.087, -7.686], [-7.696, 4.068, -7.644], [-1.912, 1.372, -5.794], [-9.624, 1.362, -5.775], [-5.759, 1.357, -5.761], [-0.004, -0.002, -5.782], [-7.695, 0.009, -5.75], [-3.83, 0.005, -5.765], [0.0, 4.08, -3.846], [-7.693, 4.08, -3.846], [-3.846, 4.08, -3.846], [-9.616, 2.72, -3.846], [-5.77, 2.72, -3.846], [-1.923, 2.72, -3.846], [-9.616, 1.36, -1.923], [-5.77, 1.36, -1.923], [-1.923, 1.36, -1.923], [-7.693, 0.0, -1.923], [-3.846, 0.0, -1.923], [0.0, 0.0, -1.923], [-7.693, 4.08, 0.0], [-3.846, 4.08, 0.0], [0.0, 4.08, 0.0], [-5.77, 2.72, 0.0], [-1.923, 2.72, 0.0], [-9.616, 2.72, 0.0], [-5.77, 1.36, 1.923], [-1.923, 1.36, 1.923], [-9.616, 1.36, 1.923], [-3.846, 0.0, 1.923], [0.0, 0.0, 1.923], [-7.693, 0.0, 1.923], [-3.846, 4.08, 3.846], [0.0, 4.08, 3.846], [-7.693, 4.08, 3.846], [-1.923, 2.72, 3.846], [-9.616, 2.72, 3.846], [-5.77, 2.72, 3.846], [-1.919, 1.342, 5.742], [-9.611, 1.361, 5.774], [-5.787, 1.352, 5.76], [0.012, -0.003, 5.778], [-7.7, -0.021, 5.81], [-3.863, 0.01, 5.757], [-1.938, 2.772, 7.595], [-3.871, 4.064, 7.653], [-5.778, 2.689, 7.69], [-9.617, 2.701, 7.71], [-11.54, 4.085, 7.718], [-7.685, 4.046, 7.762], [-1.968, 1.42, 9.468], [-3.811, 0.001, 9.545], [-5.733, 1.279, 9.572], [-0.082, 0.091, 9.595], [-9.576, 1.276, 9.597], [-7.658, 5.342, 9.768], [-9.389, 2.18, 11.048], [-2.117, 2.679, 11.403], [-5.428, 2.547, 11.516], [-3.842, 4.222, 11.536], [-0.581, 4.404, 11.588], [-10.281, 3.245, 12.038], [-7.046, 2.903, 12.032], [-7.611, 4.593, 12.1], [-8.21, 1.654, 12.247], [-9.207, 4.386, 12.971], [-2.126, 1.982, 13.015], [-4.965, 1.966, 13.106], [-3.619, 4.695, 13.22], [-10.83, 2.134, 13.272], [-0.696, 4.809, 13.315], [-6.483, 4.857, 13.413], [-6.514, 2.807, 14.262], [-2.227, 0.395, 14.356], [-10.752, 0.376, 14.432], [-4.947, 0.378, 14.401], [-8.01, 0.409, 14.449], [-3.528, 2.779, 14.349], [-0.803, 2.793, 14.422], [-9.242, 2.724, 14.457], [-5.054, 3.856, 15.601], [-10.801, 3.877, 15.65], [-6.526, 1.242, 15.837], [-2.195, 3.968, 15.669], [-7.921, 3.921, 15.699], [-0.704, 1.162, 15.858], [-3.577, 1.236, 15.892], [-9.357, 1.212, 16.012], [-3.629, 3.113, 17.012], [-2.163, 0.2, 17.163], [-6.478, 3.115, 17.013], [-5.051, 0.287, 17.134], [-9.31, 3.112, 17.074], [-7.924, 0.206, 17.224], [-0.784, 3.118, 17.029], [-10.807, 0.16, 17.154], [-2.248, 3.793, 18.428], [-0.699, 0.53, 18.69], [-5.059, 3.936, 18.254], [-3.574, 0.695, 18.652], [-7.857, 3.793, 18.443], [-6.512, 0.634, 18.684], [-10.823, 3.732, 18.315], [-9.38, 0.532, 18.744], [-5.086, 1.982, 19.552], [-3.79, 4.368, 19.901], [-8.007, 1.977, 19.413], [-6.35, 4.35, 19.93], [-10.806, 1.981, 19.403], [-9.458, 4.265, 19.886], [-2.008, 1.973, 19.368], [-0.635, 4.276, 19.858], [-3.507, 2.431, 20.962], [-2.154, -0.406, 21.082], [-6.592, 2.385, 21.085], [-5.064, 0.33, 20.821], [-9.395, 2.222, 21.063], [-7.947, -0.452, 21.164], [-0.675, 2.24, 21.034], [-10.812, -0.44, 21.264], [-6.522, 0.627, 22.37], [-5.053, 3.167, 22.347], [-9.362, 0.569, 22.438], [-7.96, 3.228, 22.456], [-0.724, 0.596, 22.392], [-10.803, 3.223, 22.44], [-3.58, 0.659, 22.282], [-2.146, 3.264, 22.341]]}, "structure_relaxed_in_r2scan": {"lattice_angstrom": [[0.0, 5.44, 0.0], [-11.539, 0.0, 0.0], [-1.983, -0.503, 41.342]], "species": ["N", "N", "N", "N", "N", "N", "N", "N", "Mo", "Mo", "Mo", "Mo", "Mo", "Mo", "Mo", "Mo", "N", "N", "N", "N", "N", "N", "N", "N", "Si", "Si", "Si", "Si", "Si", "Si", "Si", "Si", "Si", "Si", "Si", "Si", "Si", "Si", "Si", "Si", "Si", "Si", "Si", "Si", "Si", "Si", "Si", "Si", "Si", "Si", "Si", "Si", "Si", "Si", "Si", "Si", "Si", "Si", "Si", "Si", "Si", "Si", "Si", "Si", "Si", "Si", "Si", "Si", "Si", "Si", "Si", "Si", "Si", "Si", "Si", "Si", "Si", "Si", "Si", "Si", "Si", "Si", "Si", "Si", "Si", "Si", "Si", "Si", "Si", "Si", "Si", "Si", "Si", "Si", "Si", "Si", "Si", "Si", "Si", "Si", "Si", "Si", "N", "Si", "Si", "Si", "Si", "Si", "N", "Si", "Si", "N", "N", "N", "N", "N", "N", "N", "Mo", "Mo", "Mo", "Mo", "Mo", "Mo", "Mo", "Mo", "N", "N", "N", "N", "N", "N", "N", "N", "Mo", "Mo", "Mo", "Mo", "Mo", "Mo", "Mo", "Mo", "N", "N", "N", "N", "N", "N", "N", "N", "Mo", "Mo", "Mo", "Mo", "Mo", "Mo", "Mo", "Mo", "N", "N", "N", "N", "N", "N", "N", "N", "Mo", "Mo", "Mo", "Mo", "Mo", "Mo", "Mo", "Mo"], "cartesian_positions_angstrom": [[-0.223, 0.128, -17.725], [-5.952, 0.125, -17.589], [-1.629, 2.875, -17.697], [-8.842, 0.18, -17.552], [-3.052, 0.164, -17.75], [-10.31, 2.982, -17.638], [-7.38, 2.882, -17.545], [-4.499, 2.972, -17.504], [-10.364, 1.014, -16.266], [-1.513, 1.07, -16.292], [-0.285, 4.061, -16.195], [-4.53, 0.961, -16.212], [-7.355, 0.956, -16.137], [-3.032, 4.022, -16.168], [-8.794, 4.01, -16.124], [-6.002, 4.07, -16.06], [-0.188, 2.247, -15.401], [-2.975, 2.111, -15.159], [-8.92, 2.046, -15.086], [-5.937, 2.05, -15.018], [-10.367, 4.716, -14.987], [-4.442, 4.743, -14.882], [-7.454, 4.778, -14.779], [-1.326, 5.428, -14.418], [-2.421, 1.263, -13.717], [-11.251, 5.383, -13.623], [-9.488, 1.531, -13.473], [-5.948, 1.526, -13.324], [-4.24, 5.404, -13.252], [-7.711, 0.051, -13.19], [-1.876, 2.629, -11.755], [-11.532, 4.084, -11.641], [-9.587, 2.788, -11.513], [-3.82, 3.988, -11.473], [-5.784, 2.77, -11.398], [-7.682, 4.105, -11.35], [-1.912, 1.377, -9.715], [-0.023, 5.42, -9.679], [-9.651, 1.364, -9.634], [-3.81, 5.43, -9.613], [-5.758, 1.322, -9.57], [-7.715, 0.048, -9.505], [-1.914, 2.714, -7.747], [-0.011, 4.095, -7.722], [-9.644, 2.719, -7.702], [-5.752, 2.729, -7.681], [-3.824, 4.085, -7.685], [-7.705, 4.062, -7.653], [-1.919, 1.371, -5.792], [-9.626, 1.359, -5.775], [-5.764, 1.358, -5.766], [-0.008, -0.002, -5.78], [-7.696, 0.003, -5.755], [-3.835, 0.004, -5.766], [0.0, 4.08, -3.846], [-7.693, 4.08, -3.846], [-3.846, 4.08, -3.846], [-9.616, 2.72, -3.846], [-5.77, 2.72, -3.846], [-1.923, 2.72, -3.846], [-9.616, 1.36, -1.923], [-5.77, 1.36, -1.923], [-1.923, 1.36, -1.923], [-7.693, 0.0, -1.923], [-3.846, 0.0, -1.923], [0.0, 0.0, -1.923], [-7.693, 4.08, 0.0], [-3.846, 4.08, 0.0], [0.0, 4.08, 0.0], [-5.77, 2.72, 0.0], [-1.923, 2.72, 0.0], [-9.616, 2.72, 0.0], [-5.77, 1.36, 1.923], [-1.923, 1.36, 1.923], [-9.616, 1.36, 1.923], [-3.846, 0.0, 1.923], [0.0, 0.0, 1.923], [-7.693, 0.0, 1.923], [-3.846, 4.08, 3.846], [0.0, 4.08, 3.846], [-7.693, 4.08, 3.846], [-1.923, 2.72, 3.846], [-9.616, 2.72, 3.846], [-5.77, 2.72, 3.846], [-1.912, 1.344, 5.746], [-9.609, 1.36, 5.774], [-5.784, 1.348, 5.753], [0.02, -0.008, 5.788], [-7.698, -0.023, 5.808], [-3.856, 0.01, 5.758], [-1.93, 2.775, 7.601], [-3.865, 4.063, 7.649], [-5.773, 2.694, 7.674], [-9.609, 2.695, 7.72], [-11.53, 4.082, 7.732], [-7.682, 4.046, 7.754], [-1.952, 1.423, 9.469], [-3.803, 0.018, 9.524], [-5.718, 1.312, 9.566], [-0.061, 0.1, 9.604], [-9.554, 1.28, 9.609], [-7.631, 5.352, 9.744], [-9.367, 2.158, 11.082], [-2.13, 2.69, 11.397], [-5.421, 2.578, 11.513], [-3.856, 4.24, 11.511], [-0.571, 4.384, 11.58], [-10.281, 3.214, 12.05], [-7.045, 2.913, 12.035], [-7.601, 4.617, 12.107], [-8.179, 1.647, 12.264], [-9.206, 4.364, 12.957], [-2.154, 1.972, 13.004], [-4.958, 1.979, 13.087], [-3.634, 4.725, 13.189], [-10.851, 2.127, 13.281], [-0.713, 4.806, 13.298], [-6.475, 4.829, 13.439], [-6.52, 2.801, 14.257], [-2.263, 0.416, 14.329], [-10.79, 0.406, 14.404], [-4.927, 0.419, 14.383], [-8.034, 0.4, 14.436], [-3.519, 2.78, 14.348], [-0.836, 2.805, 14.443], [-9.248, 2.717, 14.468], [-5.059, 3.881, 15.656], [-10.83, 3.866, 15.701], [-6.552, 1.241, 15.826], [-2.22, 3.979, 15.713], [-7.948, 3.953, 15.721], [-0.736, 1.129, 15.862], [-3.582, 1.215, 15.917], [-9.384, 1.174, 15.978], [-3.68, 3.101, 17.023], [-2.182, 0.124, 17.169], [-6.479, 3.119, 17.001], [-5.06, 0.262, 17.127], [-9.331, 3.089, 17.041], [-7.939, 0.163, 17.213], [-0.812, 3.066, 17.026], [-10.827, 0.138, 17.12], [-2.251, 3.721, 18.433], [-0.694, 0.538, 18.652], [-5.086, 3.92, 18.274], [-3.583, 0.648, 18.656], [-7.886, 3.746, 18.42], [-6.546, 0.608, 18.677], [-10.849, 3.677, 18.325], [-9.425, 0.568, 18.702], [-5.119, 1.955, 19.563], [-3.816, 4.329, 19.917], [-7.965, 2.026, 19.492], [-6.39, 4.33, 19.92], [-10.84, 2.003, 19.488], [-9.508, 4.32, 19.856], [-2.027, 1.977, 19.444], [-0.613, 4.307, 19.855], [-3.563, 2.442, 20.997], [-2.154, -0.349, 21.089], [-6.55, 2.389, 21.142], [-5.069, 0.275, 20.862], [-9.406, 2.255, 21.102], [-7.97, -0.39, 21.2], [-0.672, 2.241, 21.062], [-10.813, -0.397, 21.292], [-6.52, 0.642, 22.438], [-5.052, 3.204, 22.389], [-9.375, 0.608, 22.5], [-7.94, 3.311, 22.478], [-0.74, 0.606, 22.46], [-10.806, 3.289, 22.475], [-3.611, 0.692, 22.33], [-2.174, 3.308, 22.368]]}}], "notes_on_the_results": {"notes": ["at this strain the contact's ideal crystal is unstable, and distorts in the cell as it does in the bulk; the interface energy is rough, since a thin film needn't distort just as that bulk does, and each 0.03 eV an atom between them is worth about 0.3 J/m², or 51% of the interface energy", "a negative interface energy may mean that the two crystals gain by reacting, or may come from where a free chemical potential was put in its range. The barrier is that of the arrangements found, and another search could give a different one", "the search could add or remove atoms at the chemical potentials given, as if from a reservoir, and the interface energy includes what that gained; had the two crystals been their only source, with pure elements left over, the same cells would give −0.58 J/m², or less if those elements reacted in turn", "the learned potential has this contact's own cell up to 44% from r²SCAN's, so its choice of cells is less sure"]}, "run_times": ["structure search with the learned potential PET-MAD, 6 runs (115 to 243 atoms): 562 to 1,229 s each on 16 vCPUs (AMD EPYC, Intel Xeon).", "r²SCAN relaxation in our DFT code, 2 runs (174 to 243 atoms): 657 to 1,241 s each on 16 vCPUs (AMD EPYC, Intel Xeon).", "r²SCAN single point in our DFT code (243 atoms): 635 s on 60 vCPUs (AMD EPYC).", "r²SCAN single point in our DFT code (174 atoms): 95 s on 16 vCPUs (AMD EPYC).", "r²SCAN single points of the bulk references in our DFT code (2 atoms): 6 s on 16 vCPUs (AMD EPYC).", "relaxation of the strained bulk contact with the learned potential PET-MAD, 2 runs (2 atoms): 17 to 18 s each on 4 vCPUs (AMD EPYC).", "relaxations of a shaken bulk supercell with the learned potential PET-MAD, 2 runs (64 to 88 atoms): 80 to 132 s each on 16 vCPUs (AMD EPYC, Intel Xeon).", "r²SCAN relaxation of a bulk supercell of the contact in our DFT code, 2 runs (64 to 88 atoms): 335 to 488 s each on 16 vCPUs (AMD EPYC, Intel Xeon).", "r²SCAN single point of a bulk supercell of the contact in our DFT code, 4 runs (64 to 88 atoms): 21 to 265 s each on 16 vCPUs (AMD EPYC, Intel Xeon)."]}